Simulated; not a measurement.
{"formula": "FeNi12Cu3", "space_group": "P4/mmm", "property": "magnetocrystalline anisotropy and orbital moments", "method": {"name": "r²SCAN with spin–orbit coupling, in the projected form, by second variation, summed by tetrahedra", "program": "dft", "known_error": "On 20 ferromagnetic metals in our tests, given their measured structures and orders, it had the measured easy direction for 16 and the anisotropy constant within a factor of two for 10, but another order can reverse its sign. r²SCAN has no unique form for spins that can tilt. On 60 random magnets with small cells, in the DFT code but with smearing, older PAW data and coarser k-meshes, the spin–orbit part in its multicollinear form, which we trust less, differed from the projected form's by a median of 21%, and had the other sign for 6. In the projected form, second variation came within 10% of self-consistent runs for 56 of the 58 of those that had both."}, "notes": ["These values belong to the calculated collinear order, which may well not be the real one, and another order would have others.", "The anisotropy is for 0 K, and includes the dipolar energy. We haven't tested the orbital moments against measurements.", "An element's sites are numbered as they come in the structure.", "The remaining notes are on the crystal's structure and ground state.", "r²SCAN puts the magnetic metals Cr, Fe and Co too low in energy beside many of their compounds, so one that has been made can seem unstable, most of all where that element is among its competing phases.", "r²SCAN can give a metal moments that are too large, or that the real one lacks, and can choose the wrong order."], "caution": "The crystal's structure or ground state is in some doubt; see the notes after the results.", "structure": {"cell": {"a": 3.505, "c": 13.985}, "sites": [["Fe", "1a", 0, 0, 0], ["Ni", "1c", 0.5, 0.5, 0], ["Ni", "1d", 0.5, 0.5, 0.5], ["Ni", "2h", 0.5, 0.5, 0.25], ["Ni", "4i", 0, 0.5, 0.1244], ["Ni", "4i", 0, 0.5, 0.3752], ["Cu", "1b", 0, 0, 0.5], ["Cu", "2g", 0, 0, 0.2506]], "relaxed_in": "r²SCAN", "starting_structure": "a calculated one from the Alexandria database"}, "values": {"anisotropy_constant_MJ_per_m3": -0.16, "anisotropy_energy_meV_per_magnetic_atom": -0.013, "easy_plane_at_right_angles_to": "c", "direction_is_clear_of_the_k_point_error": true, "field_that_turns_it_out_of_the_plane_T": 0.57, "spin_magnetisation_T": 0.71, "orbital_moments_μB": {"spins along c": {"Fe": 0.052, "Ni1": 0.041, "Ni2": 0.055, "Ni3": 0.052, "Ni4": 0.042, "Ni5": 0.043, "Cu1": 0.003, "Cu2": 0.003}, "spins along a": {"Fe": 0.05, "Ni1": 0.04, "Ni2": 0.04, "Ni3": 0.048, "Ni4": 0.044, "Ni5": 0.047, "Cu1": 0.003, "Cu2": 0.001}}}, "ground_state": {"method": "r²SCAN", "program": "dft", "energy_above_hull_meV_per_atom": 40, "magnetic_order": "ferromagnetic", "kind_of_order_is_decided_in_this_method": false}, "notes_on_the_results": {"notes": ["Spin–orbit coupling is added to the collinear state by second variation. In r²SCAN the spin moments within atomic spheres are Fe 3.14, Ni1 0.78, Ni2 0.59, Ni3 0.67, Ni4 0.74, Ni5 0.61, Cu1 0.03 μB. The magnetic atoms are taken to be those of Fe, Ni1, Ni2, Ni3, Ni4 and Ni5.", "The spins lie in the plane at right angles to c. Along c they cost 0.0132 meV per magnetic atom more, so K = −0.161 MJ/m³, to within about 0.031 from the k-points and how they are summed.", "In meV per magnetic atom, the energy along a less that along c is made of −0.0121 from spin–orbit coupling in second variation with smearing, +0.0044 from removing the smearing and −0.0055 from the dipolar fields between the atoms (without a sample's shape). Half the change in each element's spin–orbit energy is Fe −0.0010, Ni −0.0140, Cu +0.0028. That splits what two elements cause together equally between them, and would add up to the first part if second order were exact.", "Orbital moments are means over a site's atoms, projected on orthogonalised (Löwdin) atomic orbitals, in second variation, and positive where parallel to the atom's spin.", "As a magnet it has no easy axis, and so no magnetic hardness.", "The dipolar part is summed over the spin density of the run without spin–orbit coupling. It leaves out each atom's field on itself, taking an atom to be all the points that lie nearest to it.", "In its projected form, r²SCAN sees the spin density only along the direction that is being tested, so a tilt of the spins away from that direction has no exchange field.", "The finest k-mesh has 2,904 points. The directions' energies are summed on it by tetrahedra, which have no smearing but converge more slowly with the k-mesh. The density, the spin and orbital moments and the elements' shares have a Gaussian smearing of 0.1 eV. The PAW data and the cutoff, of 561 eV, are the defaults of the DFT code.", "The remaining notes are on the crystal's structure and ground state.", "The magnetic order is undecided, since the lowest states are too close to rank with confidence."]}, "run_times": {"this_property": ["r²SCAN single point (16 atoms, 363 k-points, spin-polarised): 30 s on 8 vCPUs (Intel Xeon).", "NumPy and SciPy, dipolar sum over the spin density: 5 s on 8 vCPUs (Intel Xeon).", "r²SCAN single point with force-theorem magnetic anisotropy, continued from the converged state (16 atoms, 363 k-points, 2,904-point k-mesh for the non-self-consistent bands, spin-polarised): 6.2 min on 8 vCPUs (Intel Xeon).", "Together these used 55 vCPU-minutes."]}}